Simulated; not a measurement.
{"formula": "Cs3PrNd2Te6", "space_group": "C2/m", "property": "relaxed structure and formation energy", "method": {"name": "r²SCAN+rVV10", "program": "our DFT code"}, "notes": ["A learned potential took the relaxation's first steps, and DFT finished it. No distortion of lower symmetry was looked for, except any that an order of spins or orbitals brings, so the crystal may be unstable against one.", "The values with spin–orbit coupling rest on a further run, with no atom moved. All the others leave it out. In our tests on six compounds, our DFT code and VASP differed by 0.01 eV per atom on average in the coupling's effect on the formation energy.", "The hull is built from a list of measured and predicted phases of these elements, in the same method. Most of those were relaxed by a learned potential and then loosely by DFT, which in a few left the potential's cell as it was.", "A label such as Cs1 counts that element's sites, in the structure's order.", "The formation energy is relative to bcc Cs, double hcp Pr, double hcp Nd and trigonal Te.", "Our list of phases has no other structure of this formula, so none was compared.", "Pr and Nd are calculated as trivalent, with their 4f electrons held in the core, so those moments and levels are left out. Their PAW files are pslibrary's, regenerated with an added f projector that was set by agreement with VASP.", "Holding 4f in the core leaves false steps in formation energy from one lanthanide to the next. The energy above the hull mostly cancels these steps. A frozen 4f shell overstates the lanthanides' contraction. In our r²SCAN tests against measured cells, insulators' volumes were typically 2% too large with Pr or Nd and 1 to 2% too small with Dy to Tm, against 0.5% too large with Y, La or Lu.", "The gap in r²SCAN+rVV10 is typically 20 to 30% too narrow, by our tests.", "With spin–orbit coupling a gap in r²SCAN+rVV10 is usually too narrow, so it needn't be nearer the real one than the gap without.", "Its values with spin–orbit coupling are our DFT code's without it, plus the changes that VASP finds in r²SCAN, since our DFT code can't add it with our PAW files that hold 4f electrons in the core."], "structure": {"cell": {"a": 8.027, "b": 13.903, "c": 9.277, "beta": 106.76}, "sites": [["Cs", "2a", 0, 0, 0], ["Cs", "4g", 0, 0.334, 0], ["Pr", "2d", 0, 0.5, 0.5], ["Nd", "4h", 0, 0.1667, 0.5], ["Te", "4i", 0.2307, 0, 0.6975], ["Te", "8j", 0.2335, 0.3324, 0.6978]], "relaxed_in": "r²SCAN+rVV10", "before_relaxation": {"source": "a calculated one from the Alexandria database", "space_group": "C2/m", "cell": {"a": 8.121, "b": 14.064, "c": 9.353, "beta": 106.82}, "sites": [["Cs", "2a", 0, 0, 0], ["Cs", "4g", 0, 0.3336, 0], ["Pr", "2d", 0, 0.5, 0.5], ["Nd", "4h", 0, 0.1667, 0.5], ["Te", "4i", 0.2302, 0, 0.6955], ["Te", "8j", 0.2326, 0.3325, 0.6955]]}}, "values": {"formation_energy_eV_per_atom": -1.686, "energy_above_hull_meV_per_atom": 0, "band_gap_eV": 1.51, "gap_is_direct": false, "least_direct_gap_eV": 2.0, "density_g_per_cm3": 5.34, "volume_Å3_per_atom": 41.31, "magnetic_order_without_4f_moments": "none", "formation_energy_with_spin_orbit_eV_per_atom": -1.673, "band_gap_with_spin_orbit_eV": 1.22, "least_direct_gap_with_spin_orbit_eV": 1.87, "dimensions_of_bonding": 3, "is_polar": false, "nearest_neighbours_Å": {"Nd–Te": 3.19, "Pr–Te": 3.21, "Cs–Te": 3.78}, "neighbours": {"Cs1": "6 Te (2 at 3.78 and 4 at 3.80 Å) [CsTe₆ octahedron, angles 75 to 105°]", "Cs2": "6 Te (4 at 3.79 and 2 at 3.80 Å) [CsTe₆ octahedron, angles 75 to 105°]", "Pr": "6 Te at 3.21 Å [PrTe₆ octahedron]", "Nd": "6 Te at 3.19 Å [NdTe₆ octahedron]", "Te1": "2 Nd at 3.19 Å, 1 Pr at 3.21 Å and 3 Cs (1 at 3.78 and 2 at 3.79 Å)", "Te2": "2 Nd at 3.19 Å, 1 Pr at 3.21 Å and 3 Cs (1 at 3.79 and 2 at 3.80 Å)"}, "lowest_mixture_of_other_formulas": [{"formula": "CsNdTe2", "space_group": "R-3m", "share_of_atoms": 0.667, "formation_energy_eV_per_atom": -1.686, "structure_is_from": "the Materials Project"}, {"formula": "CsPrTe2", "space_group": "P6_3/mmc", "share_of_atoms": 0.333, "formation_energy_eV_per_atom": -1.688, "structure_is_by_analogy": true}], "energy_above_that_mixture_meV_per_atom": 0}, "notes_on_the_results": {"notes": ["Through its 6 Te, Pr shares edges with 6 Nd. Through its 6 Te, Nd shares edges with 3 Pr and 3 Nd. That count leaves out Cs.", "No moments survive from a start with parallel spins.", "The band gap is indirect, from Γ to the zone-boundary point k = (0, 1, 0). The least direct gap lies at a point near k = (0.5, 0.33, −0.45). Here k is in the reciprocal axes of the conventional cell.", "In VASP's r²SCAN, the gap with spin–orbit coupling is 1.26 eV, against 1.55 eV without it. Its band edges weren't searched for again with spin–orbit coupling, so its gap with that may be too wide."], "on_the_method": {"known_error": "On compounds with a large volume per atom in our tests, it missed measured formation enthalpies by 0.06 eV per atom and volumes by 1.7% on average. Its competing phases and elements may have used any of our builds. Put on one zero, their energies agreed within 0.13 meV per atom in nine of ten, but about one magnetic run in fifty ended in another state."}}, "run_times": {"relaxation_and_ground_state": ["The learned potential PET-OMat, first guess at the structure, which DFT may not use (12 atoms): 7 s on 4 vCPUs (AMD EPYC).", "Our DFT code, r²SCAN+rVV10 single point (12 atoms, 3×3×3 k-mesh, spin-polarised): 35 s on 4 vCPUs (Intel Xeon).", "Our DFT code, r²SCAN+rVV10 relaxation, 2 runs (12 atoms): 11 s (100 k-points, 2 steps) and 24 s (3×3×3 k-mesh, 6 steps) on 16 vCPUs (Intel Xeon).", "Our DFT code, r²SCAN+rVV10 single point with band energies, 3 runs (12 atoms, 3×3×3 k-mesh): from 8 s (bands at 59 k-points) to 23 s (bands at 72 k-points) on 16 vCPUs, summing to 52 s."]}}